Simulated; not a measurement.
{"formula": "Ba5Bi2OS", "space_group": "P4/mmm", "property": "refractive index and optical absorption", "method": {"name": "r²SCAN with spin–orbit coupling, by independent particles, with the shift that would give HSE06's gap without the coupling, and without excitons, local fields or phonons", "program": "dft", "known_error": "In our tests it missed 15 measured gaps of compounds of Tl, Pb or Bi by 0.4 eV on average, mostly too low, and eight refractive indices were 4% too high."}, "notes": ["Each transition is smeared by 0.1 eV, which limits how well an onset is placed.", "The remaining notes are on the crystal's structure and ground state.", "The ground state's two gaps alone don't show whether spin–orbit coupling has inverted the bands.", "Without spin–orbit coupling, the gap in r²SCAN+rVV10 of a compound of Pb, Bi or Po can be far wider than the real one, as it is in PbTe and Bi₂Te₃.", "With spin–orbit coupling a gap in r²SCAN+rVV10 is usually too narrow, unless the bands are inverted, so it needn't be nearer the real one than the gap without."], "structure": {"cell": {"a": 5.168, "c": 12.419}, "sites": [["Ba", "1a", 0, 0, 0], ["Ba", "2e", 0, 0.5, 0.5], ["Ba", "2h", 0.5, 0.5, 0.2436], ["Bi", "2g", 0, 0, 0.2889], ["O", "1d", 0.5, 0.5, 0.5], ["S", "1c", 0.5, 0.5, 0]], "relaxed_in": "r²SCAN+rVV10", "starting_structure": "a calculated one from the Alexandria database"}, "values": {"refractive_index_at_long_wavelengths": 2.93, "electronic_permittivity": 8.56, "refractive_index_at_589_nm": 3.02, "refractive_index_at_589_nm_by_polarisation": {"across c": 2.96, "along c": 3.13}, "birefringence_at_long_wavelengths": 0.092, "birefringence_at_589_nm": 0.169, "abbe_number": null, "onset_of_direct_absorption_at_1_per_μm_eV": 0.62, "onset_above_band_gap_eV": 0.11, "onset_of_direct_absorption_at_10_per_μm_eV": 1.67, "direct_absorption_at_589_nm_per_μm": 20, "efficiency_of_an_ideal_solar_cell_0.5_μm_thick_by_direct_absorption_percent": 13.5}, "ground_state": {"method": "r²SCAN+rVV10", "program": "dft", "energy_above_hull_meV_per_atom": 73, "magnetic_order": "none"}, "notes_on_the_results": {"notes": ["Every transition is moved up by 0.22 eV, which without the coupling would make the least direct gap 1.02 eV, as in HSE06. The coupling narrows r²SCAN's least direct gap by 0.52 eV, to 0.28 eV, which the shift makes 0.50 eV. It narrows r²SCAN's band gap by 0.52 eV, and the same change turns the 1.02 eV in HSE06 into 0.50 eV.", "Some polarisation reaches 1 per μm at 0.55 eV, and at 1.17 eV all of them do, a spread of 0.62 eV. By axis, it is first reached at 0.55 eV across c and 1.17 eV along c. In between, the strongest absorption falls back to 1.8 per μm, at 0.82 eV.", "Up to 8 eV, the mean ε₂, smoothed by 0.1 eV, has peaks of 5.7 at 2.2 eV and 8.0 at 4.6 eV.", "Light of 589 nm lies above the direct gap, so the index there is the real part of a complex one, which we haven't tested and which can change fast with the wavelength. The mean index doesn't rise from 656 nm to 486, where it is 3.11 and 2.68, so it has no Abbe number.", "Sunlight (AM1.5G) offers 66.7 mA/cm² above the band gap of 0.50 eV, of which a film 500 nm thick on a mirror, with no reflection at its front, absorbs 60.4. With only the radiative loss of a perfect absorber with that gap, a film's efficiency would be 13.5%.", "Without the coupling, by the same functional and shift, absorption would reach 1 per μm at 1.08 eV, which is 0.06 eV above its band gap of 1.02 eV; the spread between polarisations would be 0.59 eV; at 589 nm the absorption would be 17 per μm and the index 3.27; a film's efficiency would be 29.2%."]}, "run_times": {"this_property": ["r²SCAN single point, 2 runs (9 atoms): 8 s (32 k-points) and 11 s (147 k-points) on 4 vCPUs (AMD EPYC).", "r²SCAN single point with band energies, 2 runs (9 atoms, 72 k-points): 10 s (bands at 3 k-points) and 25 s (bands at 63 k-points) on 4 vCPUs (AMD EPYC).", "HSE06 single point with band energies (9 atoms, 64 k-points, bands at 1 k-point): 16 s on 16 vCPUs (AMD EPYC).", "r²SCAN+SOC single point with band energies (9 atoms, 64 k-points, with a search for the band edges over many further k-points): 19 s on 16 vCPUs (AMD EPYC).", "r²SCAN+SOC ground state and band symmetries (9 atoms, 72 k-points): 51 s on 16 vCPUs (AMD EPYC).", "r²SCAN+SOC single point with independent-particle optics (9 atoms, 128 k-points, 3,456-point k-mesh for the optics, 256 bands): 6.3 min on 16 vCPUs (AMD EPYC).", "r²SCAN single point with independent-particle optics (9 atoms, 128 k-points, 3,456-point k-mesh for the optics, 128 bands): 51 s on 16 vCPUs (AMD EPYC).", "r²SCAN single point with independent-particle optics (9 atoms, 100 k-points, 50-point k-mesh for the optics, 128 bands, k·p interpolation between the k-points): 44 s on 4 vCPUs (AMD EPYC).", "Together these used 2.4 vCPU-hours."]}}